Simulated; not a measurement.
{"formula": "SmRhGe", "space_group": "Pnma", "property": "electric field gradients and quadrupole couplings", "method": {"name": "r²SCAN", "program": "our DFT code", "known_error": "In our tests on 74 crystals, 83 quadrupole couplings of various elements lay typically 10% from the measured ones, and within 25% four times in five, though small ones can be far off."}, "notes": ["The gradients are for atoms at rest. Vzz is the tensor's principal value of largest size. A coupling is the size of eQVzz/h, for the isotope's tabulated quadrupole moment Q (Stone, IAEA, INDC(NDS)-0833, 2021).", "In our tests on five metals of lanthanides with 4f in the core, each relaxed in both codes, our DFT code's and VASP's gradients at atoms other than the lanthanide and Pt differed by up to a quarter, and small ones and their asymmetries by more.", "Any hyperfine field from the 4f moments of Sm is left out.", "The remaining notes are on the crystal's structure and ground state.", "Sm is calculated as trivalent, with its 4f electrons held in the core, so their moment and levels are left out. Its PAW file is pslibrary's, regenerated with an added f projector that was set by agreement with VASP."], "caution": "Some of these results are doubtful; see the notes after them.", "structure": {"cell": {"a": 7.098, "b": 4.382, "c": 7.491}, "sites": [["Sm", "4c", 0.0058, 0.25, 0.1929], ["Rh", "4c", 0.3472, 0.25, 0.9293], ["Ge", "4c", 0.2041, 0.25, 0.6023]], "relaxed_in": "r²SCAN", "starting_structure": "a calculated one from the Materials Project"}, "values": {"sites": {"Sm": {"Vzz_1e21_V_per_m2": null}, "Rh": {"Vzz_1e21_V_per_m2": 4.65, "asymmetry": 0.38}, "Ge": {"Vzz_1e21_V_per_m2": 3.83, "asymmetry": 0.07, "Vzz_axis": "at 75° to its shortest bond (to Rh)", "isotope": "73Ge", "quadrupole_coupling_size_MHz": 18.2, "highest_NQR_line_MHz": 3.03}}}, "ground_state": {"method": "r²SCAN", "program": "our DFT code", "energy_above_hull_meV_per_atom": 0, "magnetic_order_without_4f_moments": "none"}, "notes_on_the_results": {"notes": ["In 10²¹ V/m², Vzz comes out as +6.37 (asymmetry 0.26) at Sm. That isn't given as a value, since the 4f electrons are frozen as a round shell, which leaves out their own gradient.", "Among the atoms of Ge, Vzz lies along 2 different directions.", "By Löwdin's projections, Ge's p orbital along the axis of Vzz holds 0.98 electrons, and the two across it 1.02 each on average. These counts move charge from anions to cations, so they compare only between sites with like neighbours, and to about 0.03 electron. In our tests an imbalance of under 0.2 electron followed the gradient poorly.", "At Rh, a coarser mesh of k-points may change the gradient by up to a quarter, or by 0.04 × 10²¹ V/m² where it is small."]}, "run_times": {"this_property": ["Our DFT code, r²SCAN single point with electric field gradients, 2 runs (12 atoms): 12 s (400 k-points) and 23 s (840 k-points) on 16 vCPUs (AMD EPYC).", "Our DFT code, r²SCAN single point (12 atoms, 400 k-points): 18 s on 16 vCPUs (AMD EPYC).", "Together these used 14 vCPU-minutes."]}}